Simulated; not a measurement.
{"formula": "ScMg4Pd15", "space_group": "P4/mmm", "property": "orbital make-up of the electronic states", "method": {"name": "r²SCAN, with Löwdin's projections of the states", "program": "our DFT code", "known_error": "In our tests on 61 crystals, our DFT code and VASP agreed within 0.05 eV on a centre and 1 point on a share nine times in ten, but another choice of orbitals often changes a share by 10 to 60% of itself, and typically moves a centre by 0.1 eV, or by 0.3 for an early metal's d and 0.7 for a metal's p."}, "notes": ["Our DFT code projects the states on free atoms' orbitals, made orthogonal by Löwdin's method, and our own script averages over energy, so counts and shares are approximate.", "A shell's centre is the mean energy of the middle 80% of its filled states, over all its element's atoms, and its marks are the means around their 10% and 90% points. Its count includes its share of the bonds, so a formally empty shell has one too.", "Energies are from the Fermi level, and states are counted down to −12 eV, or −17 for Sc 3d. A shell may have gaps between its marks, so its centre is a mean and needn't be a level. Weight in a distant band can pull a mark far out, and the centre too.", "Densities of states are of both spins, and are converged to about 5%, except beside narrow peaks and in dips. Those at the Fermi level are averaged over about 0.1 eV, so beside a steep edge they take in its tail.", "The rest of the states lies in shells that aren't named, such as most elements' outer s, or in no orbital, as between the atoms. Most metals' empty p shells aren't projected on, so their neighbours' counts and shares take in part of that weight.", "The d shell of Sc is wide enough to take in part of the neighbours' states, so its weight in the filled states and at the Fermi level can be too high."], "structure": {"cell": {"a": 3.949, "c": 19.638}, "sites": [["Sc", "1a", 0, 0, 0], ["Mg", "2g", 0, 0, 0.202], ["Mg", "2g", 0, 0, 0.4003], ["Pd", "1c", 0.5, 0.5, 0], ["Pd", "2e", 0, 0.5, 0.5], ["Pd", "2h", 0.5, 0.5, 0.2014], ["Pd", "2h", 0.5, 0.5, 0.401], ["Pd", "4i", 0, 0.5, 0.1015], ["Pd", "4i", 0, 0.5, 0.3012]], "relaxed_in": "r²SCAN", "starting_structure": "a calculated one from the Alexandria database"}, "values": {"filled_shells": {"Sc 3d": {"electrons_per_atom": 1.7, "centre_eV": -2.65, "lower_mark_eV": -4.5, "upper_mark_eV": -0.6}, "Pd 4d": {"electrons_per_atom": 9.4, "centre_eV": -2.6, "lower_mark_eV": -4.3, "upper_mark_eV": -0.8}}, "states_at_the_fermi_level_per_eV_per_atom": 0.88, "mean_states_per_eV_per_atom_in_ranges_from_the_fermi_level": {"−1.5 to 0 eV": 1.27, "−0.3 to 0 eV": 1.07, "0 to 0.3 eV": 0.66, "0 to 1.5 eV": 0.29}, "shares_at_the_fermi_level_percent": {"Pd 4d": 78, "Sc 3d": 3, "the rest": 19}, "states_at_the_fermi_level_per_eV_per_atom_of_its_element": {"Sc 3d": 0.51, "Pd 4d": 0.92}}, "ground_state": {"method": "r²SCAN", "program": "our DFT code", "energy_above_hull_meV_per_atom": 8, "magnetic_order": "none"}, "notes_on_the_results": {"notes": ["Within 1.5 eV of the Fermi level the density of states, per eV and atom and averaged over about 0.1 eV, is highest (2.40) at the lower end of that range. Within 1.5 eV of the Fermi level it is lowest (0.13) at the upper end of that range."]}, "run_times": {"this_property": ["Our DFT code, r²SCAN single point with density of states (20 atoms, 243 k-points, 1,156-point k-mesh for the density of states): 81 s on 16 vCPUs (Intel Xeon)."]}}